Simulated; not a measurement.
{"formula": "MnMoF6", "space_group": "R-3", "property": "band gap and magnetic moments under pressure", "method": {"name": "r²SCAN+U (U = 1.7 eV on Mn and 2.7 eV on Mo), from cells of slightly less and more volume with the shape and atoms relaxed, at 0 K", "program": "dft", "known_error": "In our tests of r²SCAN on nine mostly stiff crystals without moments, the gap's dE/d ln V was on average 1.0 eV from the measured one and its dE/dP 7 meV per GPa, though a soft crystal's error per GPa can be many times that, and those tests say nothing of a magnet's slopes."}, "notes": ["The remaining notes are on the crystal's structure and ground state.", "The gap in r²SCAN+U may be too narrow, but a U on Mo or W can also open a gap in a crystal that is really a metal.", "r²SCAN+U can choose the wrong magnetic order, or give one to a crystal that really has none."], "caution": "Some of these results are doubtful; see the notes after them.", "values": {"gap_slope_with_pressure_meV_per_GPa": -34.0, "gap_slope_with_log_volume_eV": 0.54, "least_direct_gap_slope_with_log_volume_eV": 0.08, "log_moment_slope_with_log_volume": 0.01, "hydrostatic_bulk_modulus_GPa": 15.8}, "structure": {"cell": {"a": 5.188, "c": 14.522}, "sites": [["Mn", "3a", 0, 0, 0], ["Mo", "3b", 0, 0, 0.5], ["F", "18f", 0.0158, 0.3794, 0.2477]], "relaxed_in": "r²SCAN+U (U = 1.7 eV on Mn and 2.7 eV on Mo)", "starting_structure": "a guess, made by putting other elements into another crystal's structure, and relaxing or resizing it with learned potentials"}, "ground_state": {"method": "r²SCAN+U", "program": "dft", "energy_above_hull_meV_per_atom": 0, "band_gap_eV": 1.92, "magnetic_order": "ferrimagnetic"}, "notes_on_the_results": {"notes": ["With 2% less and more volume (steps of 0.02 in ln V), and the shape and atoms relaxed, in the same magnetic order, the pressure changes by +0.34 and −0.29 GPa, which is a bulk modulus of 15.8 GPa. Each 1% of volume changes a by 0.56% and c by −0.12%.", "The r²SCAN+U gap changes by −13 meV when squeezed and by +9 meV when stretched, so dE/d ln V is 0.54 eV and dE/dP is −34.0 meV per GPa.", "The least direct gap changes by −2 meV when squeezed and by +2 meV when stretched, so its dE/d ln V is 0.08 eV and its dE/dP is −5.3 meV per GPa.", "The integral of the spin density's size, which is 0.85 μB per atom, changes by −0.02% when squeezed and by +0.02% when stretched, so d ln m/d ln V is 0.01. The net moment doesn't change.", "Its elastic constants didn't settle whether the structure is mechanically stable, and these results are for it with its symmetry kept.", "A slope of under 1 eV in the volume is within the method's error, so even its sign is unsure."]}, "run_times": {"this_property": ["r²SCAN+U relaxation in a fixed cell, 5 runs (8 atoms, 7×7×7 k-mesh, spin-polarised): from 8 s (1 step) to 18 s (4 steps) on 16 vCPUs, summing to 59 s.", "r²SCAN+U single point with band energies, 3 runs (8 atoms, 7×7×7 k-mesh, bands at 52 k-points, spin-polarised): 7 to 10 s each on 16 vCPUs, summing to 25 s.", "Together these used 22 vCPU-minutes."]}}